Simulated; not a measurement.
{"formula": "Ti3SnH2", "space_group": "Ama2", "property": "Mössbauer parameters", "of": {"nucleus": "119Sn"}, "method": {"name": "r²SCAN", "program": "dft", "known_error": "In our tests its isomer shifts missed 27 measured ones by 0.12 mm/s on average, and its splittings were typically a quarter off, and too large for tin(II)."}, "notes": ["The parameters are for atoms at rest. Velocities are for the γ ray of 23.87 keV. The splitting has the sign of eQVzz, for the excited level's tabulated quadrupole moment Q of −132 mb (Stone, IAEA, INDC(NDS)-0833, 2021).", "The hyperfine field rests on the calculated magnetic order, leaves out its orbital and dipolar parts, and isn't given as a value. At Sb in Pd₂MnSb it was 15% too large (Phys. Rev. C 13, OSTI 7362589).", "The isomer shift is against CaSnO₃ or SnO₂, from the density at the nucleus by a straight line that is fitted to the measured shifts of 27 sites. How well it ranks similar crystals hasn't been tested.", "Spin–orbit coupling is left out, which can move the gradients at and beside Sn. In our tests it moved some heavy elements' by next to nothing, and Bi's in Bi₂Se₃ by over half.", "The gradients are those of the magnetic state, whose order, uneven filling of the orbitals or slight distortion can give a site a gradient or an asymmetry that the structure's symmetry forbids."], "caution": "The crystal's structure or ground state is in some doubt; see the notes after the results.", "values": {"sites": {"Sn": {"isomer_shift_mm_per_s": 1.52, "quadrupole_splitting_mm_per_s": -0.14, "Vzz_1e21_V_per_m2": 1.58, "asymmetry": 0.43, "Vzz_axis": "at 53° to its shortest bond (to H)", "contact_hyperfine_field_T": null}}}, "structure": {"cell": {"a": 5.345, "b": 7.586, "c": 7.503}, "sites": [["Ti", "4a", 0, 0, 0], ["Ti", "4b", 0.25, 0.1219, 0.3619], ["Ti", "4b", 0.25, 0.3739, 0.1192], ["Sn", "4b", 0.25, 0.2509, 0.7443], ["H", "4a", 0, 0, 0.4917], ["H", "4b", 0.25, 0.3728, 0.3728]], "relaxed_in": "r²SCAN", "starting_structure": "a calculated one, made by putting other elements into a structure from the Materials Project or the Crystallography Open Database and relaxing it with the learned potential PET-OMat"}, "ground_state": {"method": "r²SCAN", "program": "dft", "energy_above_hull_meV_per_atom": 12, "magnetic_order": "ferromagnetic"}, "notes_on_the_results": {"notes": ["At Sn the calculation gives a contact hyperfine field of −21.7 T, counted as positive along the crystal's net spin moment.", "By Löwdin's projections, Sn's valence shell holds 1.37 s and 3.36 p electrons, of which the p orbital along the axis of Vzz holds 1.11 electrons, and the two across it 1.13 each on average. These counts move charge from anions to cations, so they compare only between sites with like neighbours, and to about 0.03 electron. In our tests an imbalance of under 0.2 electron followed the gradient poorly. In a few test crystals an s electron was worth about +3.6 mm/s of shift, and a p electron −0.4.", "The remaining notes are on the crystal's structure and ground state.", "DFT often gives a metal weak moments that the real one lacks, so this one's may not be real."]}, "run_times": {"this_property": ["r²SCAN single point with electric field gradients, 2 runs (12 atoms, spin-polarised): 25 s (600 k-points) and 72 s (1,152 k-points) on 16 vCPUs.", "r²SCAN single point (12 atoms, 600 k-points, spin-polarised): 30 s on 16 vCPUs (AMD EPYC).", "Together these used 34 vCPU-minutes."]}}